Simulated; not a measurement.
{"formula": "Zr2Nb3Ge4", "space_group": "P2_1/c", "property": "orbital make-up of the electronic states", "method": {"name": "r²SCAN, with Löwdin's projections of the states", "program": "our DFT code", "known_error": "In our tests on 61 crystals, our DFT code and VASP agreed within 0.05 eV on a centre and 1 point on a share nine times in ten, but another choice of orbitals often changes a share by 10 to 60% of itself, and typically moves a centre by 0.1 eV, or by 0.3 for an early metal's d and 0.7 for a metal's p."}, "notes": ["Our DFT code projects the states on free atoms' orbitals, made orthogonal by Löwdin's method, and our own script averages over energy, so counts and shares are approximate.", "A shell's centre is the mean energy of the middle 80% of its filled states, over all its element's atoms, and its marks are the means around their 10% and 90% points. Its count includes its share of the bonds, so a formally empty shell has one too.", "Energies are from the Fermi level, and states are counted down to −17 eV. A shell may have gaps between its marks, so its centre is a mean and needn't be a level. Weight in a distant band can pull a mark far out, and the centre too.", "Densities of states are of both spins, and are converged to about 5%, except beside narrow peaks and in dips. Those at the Fermi level are averaged over about 0.1 eV, so beside a steep edge they take in its tail.", "The rest of the states lies in shells that aren't named, such as most elements' outer s, or in no orbital, as between the atoms. Most metals' empty p shells aren't projected on, so their neighbours' counts and shares take in part of that weight."], "structure": {"cell": {"a": 6.996, "b": 6.996, "c": 6.866, "beta": 109.84}, "sites": [["Zr", "4e", 0.3127, 0.1713, 0.4438], ["Nb", "2a", 0, 0, 0], ["Nb", "4e", 0.2493, 0.6741, 0.2557], ["Ge", "4e", 0.0105, 0.131, 0.6336], ["Ge", "4e", 0.4214, 0.5355, 0.6523]], "relaxed_in": "r²SCAN", "starting_structure": "a calculated one from the Alexandria database"}, "values": {"filled_shells": {"Zr 4d": {"electrons_per_atom": 3.1, "centre_eV": -2.6, "lower_mark_eV": -6.6, "upper_mark_eV": -0.8}, "Nb 4d": {"electrons_per_atom": 4.4, "centre_eV": -2.75, "lower_mark_eV": -6.5, "upper_mark_eV": -0.9}, "Ge 4s": {"electrons_per_atom": 1.2, "centre_eV": -9.75, "lower_mark_eV": -11.3, "upper_mark_eV": -6.9}, "Ge 4p": {"electrons_per_atom": 2.9, "centre_eV": -3.8, "lower_mark_eV": -6.3, "upper_mark_eV": -2.1}}, "states_at_the_fermi_level_per_eV_per_atom": 0.35, "mean_states_per_eV_per_atom_in_ranges_from_the_fermi_level": {"−1.5 to 0 eV": 0.38, "−0.3 to 0 eV": 0.32, "0 to 0.3 eV": 0.44, "0 to 1.5 eV": 0.69}, "shares_at_the_fermi_level_percent": {"Nb 4d": 56, "Zr 4d": 29, "Ge 4p": 11, "Ge 4s": 1, "the rest": 4}, "states_at_the_fermi_level_per_eV_per_atom_of_its_element": {"Zr 4d": 0.45, "Nb 4d": 0.58, "Ge 4s": 0.006, "Ge 4p": 0.084}}, "ground_state": {"method": "r²SCAN", "program": "our DFT code", "energy_above_hull_meV_per_atom": 0, "magnetic_order": "none"}, "notes_on_the_results": {"notes": ["Within 1.5 eV of the Fermi level the density of states, per eV and atom and averaged over about 0.1 eV, is highest (1.05) at the upper end of that range. Within 1.5 eV of the Fermi level it is lowest (0.14) at −0.40 eV."]}, "run_times": {"this_property": ["Our DFT code, r²SCAN single point with density of states (18 atoms, 180 k-points, 10×10×10 k-mesh for the density of states): 89 s on 16 vCPUs (AMD EPYC)."]}}